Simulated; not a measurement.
{"formula": "Ag5Cu3HP4O16", "space_group": "C2/c", "property": "magnetic ground state among collinear orders", "method": {"name": "r²SCAN", "program": "dft", "known_error": "On insulators without a U in our tests, it told rightly whether a magnet has a net moment or is an antiferromagnet in 124 of 135, missed measured ordered moments by 0.4 μB on average, and gave an order to 9 of 22 that really have none. Its competing phases and elements may have used any of our builds. Put on one zero, their energies agreed within 0.13 meV per atom in nine of ten, but about one magnetic run in fifty ended in another state."}, "notes": ["The moments are spins alone, and a site's is that within a sphere whose radius is about 0.4 of its atom's shortest bond.", "A label such as Cu1 counts that element's sites, in the structure's order.", "r²SCAN binds monovalent Cu in oxides too weakly against divalent Cu and the metal, by about 0.1 eV for each Cu atom in our test against measurement. So it makes Cu₂O unstable against CuO and Cu, though the real one is stable."], "caution": "Some of these results are doubtful; see the notes after them.", "structure": {"cell": {"a": 17.762, "b": 5.163, "c": 16.51, "beta": 114.5}, "sites": [["Ag", "4e", 0, 0.2449, 0.25], ["Ag", "8f", 0.1372, 0.2194, 0.1268], ["Ag", "8f", 0.1771, 0.2472, 0.7547], ["Cu", "4c", 0.25, 0.25, 0], ["Cu", "8f", 0.1005, 0.2156, 0.4751], ["H", "4e", 0, 0.7575, 0.25], ["P", "8f", 0.0051, 0.3109, 0.6019], ["P", "8f", 0.2173, 0.2382, 0.3786], ["O", "8f", 0.0041, 0.3878, 0.1], ["O", "8f", 0.0348, 0.2233, 0.702], ["O", "8f", 0.0765, 0.2137, 0.5791], ["O", "8f", 0.0795, 0.2036, 0.9557], ["O", "8f", 0.1307, 0.2707, 0.3767], ["O", "8f", 0.2127, 0.3008, 0.2861], ["O", "8f", 0.2203, 0.074, 0.5512], ["O", "8f", 0.25, 0.4557, 0.0971]], "relaxed_in": "r²SCAN", "starting_structure": "a measured one from the Crystallography Open Database"}, "values": {"magnetic_order": "ferrimagnetic", "kind_of_order_is_decided_in_this_method": false, "net_moment_μB_per_formula_unit": 1.0, "magnetisation_T": 0.034, "site_moments_μB": {"Cu1": -0.68, "Cu2": 0.7, "O1": 0.06, "O3": 0.05, "O5": 0.05, "O8": -0.06}, "list_of_orders": [{"order": "spins opposed in all of the Cu1–Cu2 pairs at 3.48 Å, all at 3.73 Å, all of the Cu2–Cu2 pairs at 4.56 Å and all at 6.78 Å", "energy_meV_per_magnetic_atom": -7.3}, {"order": "spins opposed in all of the Cu1–Cu2 pairs at 3.48 Å, all at 3.73 Å, all of the Cu2–Cu2 pairs at 4.56 Å and none at 6.78 Å", "energy_meV_per_magnetic_atom": -7.0}, {"order": "spins opposed in all of the Cu1–Cu2 pairs at 3.48 Å, all at 3.73 Å, none of the Cu2–Cu2 pairs at 4.56 Å and all at 6.78 Å", "energy_meV_per_magnetic_atom": -6.6}, {"order": "the ground state's order (spins opposed in all of the Cu1–Cu2 pairs at 3.48 Å, all at 3.73 Å, none of the Cu2–Cu2 pairs at 4.56 Å and none at 6.78 Å)", "energy_meV_per_magnetic_atom": -6.6}, {"order": "parallel spins", "energy_meV_per_magnetic_atom": 0}]}, "ground_state": {"method": "r²SCAN", "program": "dft", "energy_above_hull_meV_per_atom": 7}, "notes_on_the_results": {"notes": ["By their coarse meshes of k-points, the list's energies can be several meV off.", "The magnetic order is undecided, since the lowest states are too close to rank with confidence. One of them has opposed spins and no net moment, and the values are for another. Spins are opposed in all of the Cu1–Cu2 pairs at 3.48 Å and in all at 3.73 Å.", "No state is clearly lower than this one, of those found from 18 collinear starts. The list's distances and energies, per Cu, are from rougher runs with fewer k-points, on the structure relaxed from parallel spins. With the full k-points, and relaxed only where that promised a gain, this state lies 6.6 meV per Cu below parallel spins. Relaxing this order promised next to no gain, so its structure is the one to which the parallel start relaxed. The list leaves out further states, from −6.1 up.", "Without a U, the gap in r²SCAN of a compound with moments on an open d shell can be several times too narrow."]}}